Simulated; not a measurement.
{"material": "Tl on InAlP₂(110)", "family": "semiconductors under one contact", "design": {"semiconductor": "InAlP2", "face": "(110)", "contact": "Tl"}, "name": "Tl on InAlP₂(110)", "semiconductor": "InAlP2", "semiconductor_face": "(110)", "contact": "Tl", "contact_structure": "hcp", "contact_space_group": "P6_3/mmc", "spin": "none, so any magnetic order is left out", "terminating_element": null, "segregated_element": null, "method": "Periodic cells of alternating semiconductor and contact, each with two interfaces and its own orientation of the contact, which takes the strain. The learned potential PET-MAD chose each cell's endings and arrangement. Our DFT code then relaxed all but the semiconductor's middle in r²SCAN (PAW, 480 eV). A barrier joins r²SCAN's Fermi level to the bulk's HSE06 band edges through the electrostatic potential in that middle, with spin–orbit coupling in the valence edge. It and the interface energy are means of the cell's two interfaces. The interface energy is against the bulk semiconductor and the strained contact, whose strain energy is the learned potential's, at the chemical potentials given, which are in the middle of any range that is left free, and against the pure element for any added atoms. That with no reservoir has each cell at the potentials that favour it least, of those that the two crystals allow with the difference between the two mixed elements held as given. A relaxation has settled once its forces are under 0.12 eV/Å and the next step promises under 0.03 eV, or once they are under 0.35 eV/Å and two steps have gained under 0.03 eV.", "check_against_measurements": {"summary": "The calculated electron barriers were compared with 84 published values, for cleanly laid metals and a few silicides on 16 semiconductors, and their difference between two semiconductors under one contact was 0.42 eV off (root mean square), or 0.38 eV without two partly finished cases. Diamond, SiC, GaN and ZnO were then set aside, as their barriers had been 0.6 to 1.2 eV off in separate checks of changing the contact, and on the other eleven it was 0.30 eV off, against 0.58 eV for predicting none, with barriers that were 0.16 eV too low on average, and nearly 0.4 eV on ZnS, ZnTe and CdTe. The difference between two contacts on one III–V crystal was worse than predicting none, and so was that between two nitrides or other such compounds on Si or Ge. On Ge, counting a later comparison, six of the seven contacts that were calculated under 0.35 eV measure 0.49 to 0.60. The ordered alloys, InAs, GaSb, AlSb, AlP, BP, BAs, BeTe, CdSe, the polar faces of CdS, compound contacts on any of these but Si and Ge, hole barriers, interface energies and the effect of changing the face are unchecked.", "properties": {"electron barrier": {"bar": "missed, with an error in a change of 0.42 eV, against a bar of 0.40 and 1.50 for predicting no change, once two partly finished cases are counted", "least_change_taken_as_resolved": "0.45 eV"}}, "failed": {"a barrier's change between two contacts on one III–V crystal": "an error in a change of 0.22 eV, against a bar of 0.40 and 0.17 for predicting no change", "a barrier's change between two nitrides or other such compounds on Si or Ge": "an error in a change of 0.36 eV, against a bar of 0.40 and 0.26 for predicting no change"}}, "notes": ["with one cell, the barrier is that of the arrangement found, and another search could give a different one", "every interface is clean and at 0 K; the search lets the outer 3 to 4 Å of each crystal mix, which for a reactive metal can take up most or all of the contact, as that may be only 11 Å thick", "the search is short and can miss the lowest arrangement, and the barriers have no image lowering or band bending", "the k-mesh is shifted to leave out the zone's centre, so states at a band's very edge aren't sampled; a negative barrier means that the Fermi level lies in the band, and its size is rough", "VASP supplied the band edges' small steps from the k-mesh to the true extrema, and the spin–orbit shift", "the two mixed elements' chemical potentials differ as the energies of formation of InP and AlP do, or as nearly as the contact allows", "InAlP₂ is an ordered crystal, which stands for the alloy with equal parts"], "electron_barrier_eV": 1.25, "hole_barrier_eV": 0.98, "hse06_band_gap_eV": 2.23, "interface_energy_J_per_m2": 0.7, "interface_energy_with_no_reservoir_J_per_m2": 0.7, "values_are": "means over the cells", "cells_without_a_result": 0, "barrier_standard_error_eV": 0.14, "barrier_standard_error_is": "from the 0.14 eV by which such a contact's cells usually scatter", "chemical_potentials_against_the_elements_eV": {"In": -0.36, "Al": -1.1, "P": -0.36, "Tl": 0.0}, "cells": [{"contact_face": "(10-11)", "contact_strains_percent": [6.2, -4.3], "area_angstrom2": 45.7, "formula": "Al12In14P26Tl24", "electron_barrier_eV": 1.25, "hole_barrier_eV": 0.98, "interface_energy_J_per_m2": 0.7, "k_mesh": [4, 4, 1], "largest_force_eV_per_angstrom": 0.068, "relaxation_settled": true, "thickest_mixed_layer_angstrom": 0.0, "contact_atoms": 24, "contact_atoms_over_3.6_angstrom_from_the_semiconductors": 16, "structure_from_the_learned_potential": {"lattice_angstrom": [[4.012, 5.692, 0.0], [-4.012, 5.692, 0.0], [-2.079, -0.207, 42.94]], "species": ["Tl", "Tl", "Tl", "Tl", "Tl", "Tl", "Tl", "Tl", "In", "In", "P", "P", "P", "P", "Al", "Al", "In", "In", "P", "P", "Al", "P", "Al", "P", "In", "In", "P", "P", "Al", "P", "Al", "P", "In", "In", "P", "P", "Al", "P", "Al", "P", "In", "In", "P", "P", "Al", "P", "Al", "P", "P", "P", "In", "In", "Al", "Al", "P", "P", "P", "P", "In", "In", "Tl", "Tl", "Tl", "Tl", "Tl", "Tl", "Tl", "Tl", "Tl", "Tl", "Tl", "Tl", "Tl", "Tl", "Tl", "Tl"], "cartesian_positions_angstrom": [[0.01, 2.931, -17.542], [-0.034, 8.628, -17.551], [1.986, 5.744, -17.291], [-2.021, 5.723, -17.265], [1.989, 8.526, -15.043], [-2.006, 8.494, -15.022], [0.005, 5.854, -14.406], [3.977, 5.863, -14.402], [2.015, 8.575, -12.046], [-1.995, 8.585, -12.03], [0.01, 4.431, -11.995], [0.013, 10.125, -11.993], [2.012, 6.969, -10.074], [-1.999, 6.971, -10.067], [0.006, 11.368, -10.008], [0.006, 5.675, -10.011], [2.011, 8.528, -8.046], [-2.003, 8.532, -8.042], [0.007, 10.083, -8.007], [0.002, 4.394, -8.009], [-4.012, 5.692, -6.018], [-2.006, 6.986, -6.018], [0.0, 5.692, -6.018], [2.006, 6.986, -6.018], [2.006, 2.846, -4.012], [-2.006, 2.846, -4.012], [0.0, 10.09, -4.012], [0.0, 4.398, -4.012], [-4.012, 5.692, -2.006], [-2.006, 6.986, -2.006], [0.0, 5.692, -2.006], [2.006, 6.986, -2.006], [2.006, 2.846, 0.0], [-2.006, 2.846, 0.0], [0.0, 10.09, 0.0], [0.0, 4.398, 0.0], [-4.012, 5.692, 2.006], [-2.006, 6.986, 2.006], [0.0, 5.692, 2.006], [2.006, 6.986, 2.006], [2.006, 2.846, 4.012], [-2.006, 2.846, 4.012], [0.0, 10.09, 4.012], [0.0, 4.398, 4.012], [-4.012, 5.692, 6.018], [-2.006, 6.986, 6.018], [0.0, 5.692, 6.018], [2.006, 6.986, 6.018], [-0.006, 4.386, 8.001], [-0.003, 10.082, 8.006], [2.0, 8.523, 8.049], [-2.01, 8.525, 8.048], [-0.008, 5.664, 10.005], [-0.011, 11.359, 10.01], [1.996, 6.96, 10.071], [-2.014, 6.958, 10.069], [-0.009, 4.413, 11.988], [-0.008, 10.107, 11.991], [1.994, 8.559, 12.045], [-2.012, 8.56, 12.042], [-0.077, 5.958, 14.319], [3.956, 5.852, 14.393], [2.001, 8.532, 15.044], [1.886, 2.86, 15.04], [-2.019, 5.621, 17.231], [1.897, 5.626, 17.225], [-0.064, 8.524, 17.541], [-0.058, 2.747, 17.618], [-2.04, 8.414, 20.178], [-0.079, 11.28, 20.032], [-0.059, 5.557, 20.07], [1.9, 8.43, 20.17], [1.942, 5.525, 22.853], [-0.086, 2.689, 22.769], [-0.082, 8.345, 22.816], [-2.119, 5.52, 22.847]]}, "structure_relaxed_in_r2scan": {"lattice_angstrom": [[4.012, 5.692, 0.0], [-4.012, 5.692, 0.0], [-2.055, -0.394, 42.329]], "species": ["Tl", "Tl", "Tl", "Tl", "Tl", "Tl", "Tl", "Tl", "In", "In", "P", "P", "P", "P", "Al", "Al", "In", "In", "P", "P", "Al", "P", "Al", "P", "In", "In", "P", "P", "Al", "P", "Al", "P", "In", "In", "P", "P", "Al", "P", "Al", "P", "In", "In", "P", "P", "Al", "P", "Al", "P", "P", "P", "In", "In", "Al", "Al", "P", "P", "P", "P", "In", "In", "Tl", "Tl", "Tl", "Tl", "Tl", "Tl", "Tl", "Tl", "Tl", "Tl", "Tl", "Tl", "Tl", "Tl", "Tl", "Tl"], "cartesian_positions_angstrom": [[0.104, 2.715, -17.392], [-0.12, 8.455, -17.433], [1.946, 5.628, -17.138], [-1.991, 5.474, -17.058], [1.982, 8.426, -15.061], [-1.986, 8.505, -14.972], [-0.025, 5.815, -14.423], [4.0, 5.829, -14.444], [2.007, 8.594, -12.074], [-1.998, 8.6, -12.01], [0.004, 4.451, -12.015], [0.004, 10.15, -12.023], [2.008, 6.989, -10.084], [-2.004, 6.976, -10.06], [-0.002, 11.377, -10.018], [0.006, 5.686, -10.015], [2.007, 8.531, -8.05], [-2.004, 8.534, -8.04], [0.001, 10.091, -8.014], [0.002, 4.398, -8.013], [-4.012, 5.692, -6.018], [-2.006, 6.986, -6.018], [0.0, 5.692, -6.018], [2.006, 6.986, -6.018], [2.006, 2.846, -4.012], [-2.006, 2.846, -4.012], [0.0, 10.09, -4.012], [0.0, 4.398, -4.012], [-4.012, 5.692, -2.006], [-2.006, 6.986, -2.006], [0.0, 5.692, -2.006], [2.006, 6.986, -2.006], [2.006, 2.846, 0.0], [-2.006, 2.846, 0.0], [0.0, 10.09, 0.0], [0.0, 4.398, 0.0], [-4.012, 5.692, 2.006], [-2.006, 6.986, 2.006], [0.0, 5.692, 2.006], [2.006, 6.986, 2.006], [2.006, 2.846, 4.012], [-2.006, 2.846, 4.012], [0.0, 10.09, 4.012], [0.0, 4.398, 4.012], [-4.012, 5.692, 6.018], [-2.006, 6.986, 6.018], [0.0, 5.692, 6.018], [2.006, 6.986, 6.018], [-0.001, 4.397, 8.009], [-0.001, 10.1, 8.033], [2.002, 8.532, 8.054], [-2.004, 8.532, 8.053], [-0.002, 5.685, 10.008], [-0.003, 11.381, 10.053], [2.0, 6.989, 10.09], [-2.005, 6.988, 10.089], [0.0, 4.433, 11.995], [0.003, 10.18, 12.086], [1.985, 8.602, 12.073], [-1.978, 8.609, 12.064], [-0.088, 5.972, 14.285], [3.945, 5.603, 14.675], [2.129, 8.431, 15.063], [1.744, 2.736, 15.048], [-1.804, 5.469, 17.168], [1.649, 5.482, 17.143], [-0.079, 8.49, 17.3], [-0.063, 2.487, 17.608], [-1.913, 8.532, 19.996], [-0.105, 11.385, 19.783], [-0.036, 5.592, 20.03], [1.764, 8.575, 19.965], [2.118, 5.451, 22.564], [-0.095, 2.737, 22.299], [-0.036, 8.218, 22.56], [-2.253, 5.496, 22.515]]}}], "notes_on_the_results": {"notes": ["in the cell part of the thin contact has sheared or left its crystal's sites, and the interface energy includes what that gained"]}, "run_times": ["structure search with the learned potential PET-MAD (76 atoms): 205 s on 16 vCPUs (AMD EPYC).", "r²SCAN relaxation in our DFT code (76 atoms): 74 s on 16 vCPUs (Intel Xeon).", "r²SCAN single point in our DFT code (76 atoms): 265 s on 16 vCPUs (Intel Xeon)."]}